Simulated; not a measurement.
{"film": "amorphous In₂O₃ (in cells of 150 atoms)", "defect": "one H in an oxygen vacancy", "series": "Single H atoms in oxygen vacancies in amorphous In₂O₃ (in cells of 150 atoms), from site to site", "method": "Plane-wave PAW DFT in our DFT code, at the one k-point (¼, ¼, ¼) and at the film's own fixed lattice. r²SCAN found the structures, with the middle of a smooth cutoff at 330 eV in the searches and then at 540 eV. HSE06, DD-PBE0 and HISS are single points at those structures, at 510 eV. DD-PBE0 has 1/ε∞ = 0.238 of exact exchange, by the film's calculated ε∞, and HISS is a double range-separated hybrid. An even number of electrons was relaxed without spin, and then tested for a lower magnetic state in r²SCAN, but in the hybrids only at saddles with a narrow gap. \"HSE06, relaxed\" is no single point, but has each structure converged again in HSE06. At each charge DFT relaxed starting structures about the site, and for a full shell that stayed there a learned potential proposed more. The lowest form at the site was taken, which needn't be the lowest in the cell. Where hops were searched, it then settled, step by step, into any lower minimum that it reaches with its electrons kept, either over less than 0.2 eV or, if that minimum is no hop away, by a way no higher than its lowest hop. Values are for the settled form unless they say otherwise. Only forms with the H on metal were searched, and a hydroxyl beside trapped electrons may lie lower, as one did by 1.1 eV in r²SCAN in a cell of amorphous SnO₂. Further electrons count as the defect's if a metal within 4.2 Å of the H has a good share of them, so their trap may be a new bond beside it. Some starts at −1 moved metals, an O or the H by 1 to 3 Å to make room for one, and how fast such a form arises is unknown. The learned potential followed up only the first round of those starts, and only where that gave a new or lower form. A formation energy has the Fermi level at the conduction edge, counts O from ½O₂ and H from ½H₂ at rest, and has Kumagai and Oba's correction for a charge's images. A level (q/q′) is the Fermi level at which those charges tie. Levels are counted from the same method's conduction edge in the perfect cell, with its atoms at rest, so a negative one is in the gap and a positive one in the band. That edge is at Γ, from a 2×2×2 mesh. Electrons that spread over more than a quarter of the atoms are the band's, and give no value. Atoms' shares and charges, lengths and harmonic wavenumbers are r²SCAN's. A free energy adds the ideal gas and three modes for each atom that comes or goes, and no other change in the film's vibrations or edges. To see whether the glass itself had relaxed, each full shell's form was undone, with any missing O put back in the best of up to 25 holes. A form one hop away wasn't, and may include such a gain. It's the end of one of the lowest few hops, and others may end lower. A metal counts as bonded to O and to H within 2.65 and 2.45 Å for In. A bond to O is broken or made if it passes that by 0.15 Å on both sides. Coordinates are in Å from the O, the vacant site, the H or the middle of two H.", "film's_making": "The film is modelled by 6 cubic and periodic cells of 150 atoms, with no surface and no hydrogen of their own. They're fully oxidised (In at +3), so no cation dopes them, and they have no carriers. A learned potential cooled each from a melt, at 30 K/ps from 1,900 to 700 K, at no pressure. 6 more of this film's cells were dropped for beginning to crystallise. r²SCAN relaxed the cells to zero pressure, though a cube keeps a shear stress, mostly of 1 to 2 GPa, and aged them: it put a vacancy (neutral, and +2) or a proton at each O, or a hydride beside each metal atom, relaxed, undid that and relaxed again, and kept forms that were over 0.04 eV lower with no O–O or metal–metal bond. A wider search can still find lower ones. A sputtered or ALD film isn't made so, and its structure may differ.", "known_errors": "A random sample of defects was repeated, across some tens of amorphous oxides of In or Sn with various other cations. At the same structures, 34 r²SCAN levels differed in VASP by 0.03 eV, and 70 formation energies by 0.05 (root mean squares; 2 and 4% of the gap). From each method's conduction edge, 136 levels lay on average 0.53 eV higher in r²SCAN than in the RPA with G₀W₀'s edge, and 0.38 higher in HSE06 (20 and 14% of G₀W₀'s gap). DD-PBE0's and HISS's differed from the RPA's by 2 and 4% of it (root mean squares), though their gaps are 19 and 23% wider. None of those was a one-electron level, or that of a hydroxyl's own search. The following tests are of the same methods in amorphous In–Ga–Zn oxides, and not in this film. At 34 sites r²SCAN's search was repeated with twice the effort and another seed. Of their 60 forms, 49 kept their energy within 0.05 eV. Seven came out lower, by up to 0.4 eV (about 30% of r²SCAN's gap), and four higher, by up to 0.75. Forms in five compositions were relaxed again in cells eight times as large, in r²SCAN at the lower cutoff and with no new search. Some bare vacancies then gave their electrons to the band, and fell by 0.4 to 1.5 eV (30% of r²SCAN's gap or more), so the small cell can hold forms that a film wouldn't. They were all three neutral ones whose filled level lay within 0.3 eV of the conduction edge, three of 13 from there to 0.7, and seven of nine at +1 within 0.6, but none of 13 deeper forms. With electrons kept at the defect, 39 levels moved by 0.05 eV (root mean square; 4% of that gap), and 81 formation energies by 0.06, but 20 others, in which more than five atoms move over 0.5 Å, by 0.18 (15%). Those tests were made before starts that rearrange the film were added at −1. With about twice the starts, that form's energy then stayed within 0.05 eV at 11 of 16 sites, fell at two, by up to 0.7 eV (about half of r²SCAN's gap), and rose at three, by up to 0.5. In cells eight times as large, 20 forms with two electrons trapped beside one H were relaxed again too. Five of the nine whose filled level lay over r²SCAN's conduction edge or within 0.3 eV of it gave them to the band, but none of 11 deeper ones. With their electrons kept, their levels moved by 0.05 eV (root mean square; 3% of r²SCAN's gap).", "lab_check": "Nothing that this method gives for defects in this film has been checked against measurements. Against six measured amorphous oxides with Sn or Mg, HSE06's gaps were on average 31% too narrow, and HISS's and DD-PBE0's 12 and 15% off (root mean squares). What follows is of the same method in oxides of In, Ga and Zn alone. We found no measured thermodynamic level or formation energy of this defect in an amorphous film, so those and their trends with composition are unchecked. In crystalline ZnO, r²SCAN makes H on an O site a shallow donor, as is observed. Five of hydrogen's harmonic wavenumbers in crystalline ZnO and In₂O₃ were 5.3% from measured ones in r²SCAN (root mean square, with the stretches' anharmonicity taken out), which just misses our bar of 5%. This defect's two were 8% low and 5% high. HSE06's gap of amorphous InGaZnO₄ is 21% under measured ones, and DD-PBE0's and HISS's are 8 to 9% over.", "cell": {"atoms": "In60 O90", "side_Å": 12.55, "film's_density_g/cm³": 7.01}, "site": "cell 6, site 60 (In4), an O that was chosen at random, apart from its cell's others", "that_O_in_the_perfect_film": {"its_metals_(and_how_many_O_each_has)": "In at 2.10 Å (5 O), In at 2.23 Å (6 O), In at 2.26 Å (5 O), In at 2.29 Å (6 O)", "Bader_charge_e": -1.28, "electron's_potential_energy_over_the_mean_at_O_eV": -0.13, "atoms_within_3.5_Å_xyz": "O 0.00 0.00 0.00; In -0.05 -0.71 -1.97; In -1.00 -0.49 1.93; In 2.09 -0.79 0.34; In -1.15 1.97 -0.25; O -0.87 1.71 1.89; O 1.16 -1.15 2.23; O 1.59 -1.93 -1.35; O -2.83 0.70 -0.12; O 0.62 1.11 -2.70; O -2.05 -0.55 -2.51; O -2.78 -1.57 1.19; O 0.36 3.44 -0.43"}, "cell's_gap_eV": {"r²SCAN": 0.96, "HSE06": 1.88, "DD-PBE0": 2.46, "HISS": 2.8, "HSE06, relaxed": 1.97}, "calculated_static_permittivity_in_the_correction": 16.6, "charges": [{"charge": "+1", "starting_structures": "28", "hydrogen_is": "H on metal", "hydrogen": [{"nearest_O_Å": 2.685, "its_metals": "In at 1.86 Å (4 O), In at 2.35 Å (6 O)", "Bader_charge_e": -0.47}], "from_the_chosen_site_Å": 0.36, "film's_change": {"furthest_move": "O by 0.50 Å", "bonds_made": "1 In–O"}, "atoms_within_3.5_Å_xyz": "H 0.00 0.00 0.00; In 0.21 -0.44 -1.79; In -0.72 -0.22 2.23; In -1.03 2.34 -0.27; O -0.61 1.90 1.79; O 1.46 -0.92 2.14; In 2.63 -0.79 0.42; O -2.60 0.99 -0.11; O 1.85 -1.69 -1.25; O 0.93 1.35 -2.47; O -1.77 -0.32 -2.41; O -2.47 -1.26 1.29; In -2.87 -1.04 -0.77; O 0.08 -3.36 0.67", "H's_wavenumbers_cm⁻¹": [1375, 652, 482], "formation_energy_eV": {"r²SCAN": 2.59, "HSE06": 2.5, "DD-PBE0": 2.76, "HISS": 3.11, "HSE06, relaxed": 2.53}, "of_which_the_images'_correction_in_r²SCAN_eV": 0.08, "a_lower_form_one_hop_away": {"hop": "from H on metal to a hydroxyl", "barrier_in_r²SCAN_eV": 0.4, "formation_energy_eV": {"r²SCAN": 1.55, "HSE06": 1.43, "DD-PBE0": 1.69, "HISS": 2.22, "HSE06, relaxed": 1.46}}, "to_add_for_a_free_energy_eV": {"for its O, against 0.2 bar of O₂": {"100 °C": -0.38}, "for its H, against 0.05 bar of H₂": {"100 °C": 0.27, "250 °C": 0.38}, "note": "Those two gases can't be in equilibrium together. In H₂, water sets a far lower potential for O, which wasn't calculated."}}, {"charge": "0", "starting_structures": "6, of which 4 gave electrons to the conduction band", "hydrogen_is": "H on metal", "hydrogen": [{"nearest_O_Å": 2.604, "its_metals": "In at 2.00 Å (3 O), In at 2.02 Å (4 O)", "Bader_charge_e": -0.46}], "trapped_electrons": {"of_the_highest_filled_level": "In with 3 O has 25% (and gains 0.52 e), In with 5 O has 11% (and gains 0.15 e)", "closest_of_those_metals": "In–In at 3.01 Å, against 3.34 in the perfect film"}, "from_the_chosen_site_Å": 0.44, "film's_change": {"furthest_move": "O by 1.03 Å", "move_over_0.5_Å": "3 O", "bonds_broken": "3 In–O", "bonds_made": "4 In–O"}, "trapped_electrons'_Kohn–Sham_level_eV": {"r²SCAN": -0.07, "HSE06": -0.57, "DD-PBE0": -1.14, "HISS": -1.2, "HSE06, relaxed": -0.54}, "formation_energy_eV": {"r²SCAN": 3.97, "HSE06": 3.82, "DD-PBE0": 3.83, "HISS": 4.13, "HSE06, relaxed": 3.8}}, {"charge": "−1", "starting_structures": "68, of which 47 gave electrons to the conduction band, 2 trapped their charge elsewhere in the film and 1 went to another place or bonding", "hydrogen_is": "H on metal", "hydrogen": [{"nearest_O_Å": 2.668, "its_metals": "In at 1.85 Å (4 O), In at 2.23 Å (3 O)", "Bader_charge_e": -0.47}], "trapped_electrons": {"of_the_highest_filled_level": "In with 3 O has 24% (and gains 0.78 e), In with 5 O has 13% (and gains 0.29 e)", "closest_of_those_metals": "In–In at 2.79 Å, against 3.34 in the perfect film"}, "from_the_chosen_site_Å": 0.77, "film's_change": {"furthest_move": "O by 1.30 Å", "move_over_0.5_Å": "3 O and 1 In", "bonds_broken": "4 In–O", "bonds_made": "5 In–O"}, "atoms_within_3.5_Å_xyz": "H 0.00 0.00 0.00; In 1.49 -0.99 0.48; In -0.89 -1.14 -1.69; O -0.47 0.86 -2.48; In -1.95 1.83 -0.28; O 0.91 -2.26 -1.16; O -1.55 1.38 1.78; O 0.43 -1.43 2.32; In -1.70 -0.71 2.30; O 2.66 0.55 1.24; O -0.38 3.24 -0.39", "H's_wavenumbers_cm⁻¹": [1347, 812, 508], "trapped_electrons'_Kohn–Sham_level_eV": {"r²SCAN": 0.06, "HSE06": -0.44, "DD-PBE0": -1.0, "HISS": -0.96, "HSE06, relaxed": -0.53}, "formation_energy_eV": {"r²SCAN": 4.31, "HSE06": 3.88, "DD-PBE0": 3.64, "HISS": 3.69, "HSE06, relaxed": 3.82}, "of_which_the_images'_correction_in_r²SCAN_eV": 0.08, "to_add_for_a_free_energy_eV": {"for its O, against 0.2 bar of O₂": {"100 °C": -0.38}, "for its H, against 0.05 bar of H₂": {"100 °C": 0.28}, "note": "Those two gases can't be in equilibrium together. In H₂, water sets a far lower potential for O, which wasn't calculated."}}], "level_(+1/−1)_from_the_conduction_edge_eV": {"r²SCAN": 0.86, "HSE06": 0.69, "DD-PBE0": 0.44, "HISS": 0.29, "HSE06, relaxed": 0.65}, "that_level_with_the_lower_forms_one_hop_away_eV": {"r²SCAN": 1.38, "HSE06": 1.23, "DD-PBE0": 0.98, "HISS": 0.73, "HSE06, relaxed": 1.18}, "stable_charge_at_the_conduction_edge,_before_any_hop": {"r²SCAN": "+1", "HSE06": "+1", "DD-PBE0": "+1", "HISS": "+1", "HSE06, relaxed": "+1"}, "those_methods_agree_on_it": true, "formation_energy_of_this_site's_vacancy_with_no_H,_before_any_settling_elsewhere,_by_charge_eV": {"0": {"r²SCAN": 2.99, "HSE06": 2.75, "DD-PBE0": 2.75, "HISS": 3.17, "HSE06, relaxed": 2.73}}, "energy_of_filling_it_from_H₂,_for_each_H,_with_electrons_at_the_conduction_edge_eV": {"from charge 0 to +1": {"r²SCAN": -0.4, "HSE06": -0.25, "DD-PBE0": 0.01, "HISS": -0.07, "HSE06, relaxed": -0.2}}, "notes": ["At charge 0, in r²SCAN, HSE06 and relaxed HSE06, the highest filled level lies over the conduction edge or within 0.6 eV of it, so in a larger cell the band may take its electrons.", "At charge −1, in r²SCAN, the highest filled level lies over the conduction edge or within 0.3 eV of it, so in a larger cell the band may take its electrons."], "note_on_the_runs": "A run of rough relaxations has up to four, with the time of all and the steps of the longest.", "run_times": ["rough r²SCAN relaxations of a search, in our DFT code, 41 runs (150 atoms): 61 to 3,038 s each on 4 vCPUs (AMD EPYC, Intel Xeon).", "relaxations with a learned potential, and not DFT, 2 runs (150 atoms): 5 s each on one shared H100.", "r²SCAN relaxation and single point, in our DFT code, 4 runs (150 atoms): 129 to 413 s each on 8 vCPUs (AMD EPYC, Intel Xeon).", "single points in HSE06, DD-PBE0, HISS, with the search for lower states, in our DFT code, 3 runs (150 atoms): 648 to 4,770 s each on 16 vCPUs (AMD EPYC, Intel Xeon).", "HSE06 relaxation and single point, in our DFT code, 3 runs (150 atoms): 375 to 2,078 s each on 16 vCPUs (AMD EPYC, Intel Xeon).", "r²SCAN force constants by finite differences, in our DFT code, 3 runs (150 atoms): 161 to 333 s each on 8 vCPUs (AMD EPYC, Intel Xeon).", "the molecule O₂ in each method, in our DFT code (2 atoms): 202 s on 8 vCPUs (AMD EPYC).", "the molecule H₂ in each method, in our DFT code (2 atoms): 105 s on 8 vCPUs (AMD EPYC).", "single points in HSE06, DD-PBE0, HISS, with the search for lower states, in our DFT code (150 atoms): 49 s on one H100.", "HSE06 relaxation and single point, in our DFT code (150 atoms): 26 s on one H100.", "single points in r²SCAN, HSE06, DD-PBE0, HISS, with the search for lower states, in our DFT code (150 atoms): 2,131 s on 32 vCPUs (AMD EPYC).", "single points in HSE06, with the search for lower states, in our DFT code (150 atoms): 726 s on 32 vCPUs (AMD EPYC)."]}